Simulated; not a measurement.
{"formula": "ScPt2Si3", "space_group": "C2/m", "property": "relaxed structure and formation energy", "method": {"name": "r²SCAN", "program": "dft", "known_error": "On alloys and other crystals with few anions or none in our tests, it missed measured formation enthalpies by 0.05 eV per atom and volumes by 1.5% on average. Its competing phases and elements may have used any of our builds. Put on one zero, their energies agreed within 0.13 meV per atom in nine of ten, but about one magnetic run in fifty ended in another state."}, "notes": ["A learned potential took the relaxation's first steps, and DFT finished it. No distortion of lower symmetry was looked for, except any that an order of spins or orbitals brings, so the crystal may be unstable against one.", "The values with spin–orbit coupling rest on a further run, with no atom moved. All the others leave it out.", "The hull is built from a list of measured and predicted phases of these elements, in the same method. Most of those were relaxed by a learned potential and then loosely by DFT, which in a few left the potential's cell as it was.", "In our tests the cohesive energies of 22 transition metals missed by 0.4 eV per atom on average, and a compound carries its elements' errors in proportion.", "The states at the Fermi level are averaged over about 0.1 eV.", "A label such as Pt1 counts that element's sites, in the structure's order.", "The formation energy is relative to hcp Sc (ferromagnetic in r²SCAN, unlike the real metal; the moments lower that metal by about 40 meV per Sc atom), fcc Pt and diamond Si."], "values": {"formation_energy_eV_per_atom": -0.838, "energy_above_hull_meV_per_atom": 39, "cohesive_energy_eV_per_atom": 5.74, "band_gap_eV": 0.0, "states_at_fermi_level_per_eV_per_atom": 0.39, "unenhanced_sommerfeld_coefficient_mJ_per_K2_per_mol_of_atoms": 0.91, "density_g_per_cm3": 8.78, "volume_Å3_per_atom": 16.38, "magnetic_order": "none", "formation_energy_with_spin_orbit_eV_per_atom": -0.83, "band_gap_with_spin_orbit_eV": 0.0, "states_at_fermi_level_with_spin_orbit_per_eV_per_atom": 0.38, "dimensions_of_bonding": 3, "is_polar": false, "nearest_neighbours_Å": {"Pt–Si": 2.31, "Sc–Pt": 3.0}, "neighbours": {"Sc": "8 Pt at 3.00 to 3.23 Å and 8 Si at 3.00 to 3.36 Å", "Pt1": "4 Si at 2.46 Å, 4 Pt (1 at 2.80, 1 at 2.81 and 2 at 2.84 Å) and 4 Sc (2 at 3.21 and 2 at 3.23 Å) [distorted cuboctahedron]", "Pt2": "5 Si (1 at 2.31, 2 at 2.35 and 2 at 2.43 Å) and 4 Sc (1 at 3.00, 2 at 3.06 and 1 at 3.19 Å)", "Si1": "5 Pt (1 at 2.31 and 4 at 2.46 Å) and 4 Sc (2 at 3.00, 1 at 3.02 and 1 at 3.05 Å)", "Si2": "2 Pt at 2.35 and 2.43 Å, 2 Si at 2.35 and 2.43 Å and 2 Sc at 3.06 and 3.36 Å [3 more Si at 2.86 to 3.17 Å]"}, "shortest_distances_of_other_pairs_Å": {"Sc–Sc": 3.99}, "lowest_mixture_of_other_formulas": [{"formula": "Sc5Pt9Si7", "space_group": "P-6", "share_of_atoms": 0.7, "formation_energy_eV_per_atom": -1.187, "structure_is_from": "the Materials Project"}, {"formula": "Si", "share_of_atoms": 0.233}, {"formula": "PtSi", "space_group": "Pnma", "share_of_atoms": 0.067, "formation_energy_eV_per_atom": -0.69, "structure_is_from": "the Materials Project"}], "energy_above_that_mixture_meV_per_atom": 39}, "structure": {"cell": {"a": 5.67, "b": 5.603, "c": 12.69, "beta": 102.82}, "sites": [["Sc", "4i", 0.1526, 0, 0.7956], ["Pt", "4g", 0, 0.2505, 0], ["Pt", "4i", 0.4153, 0, 0.304], ["Si", "4i", 0.3076, 0, 0.117], ["Si", "8j", 0.1719, 0.2167, 0.4074]], "relaxed_in": "r²SCAN", "before_relaxation": {"source": "a calculated one from the Alexandria database", "space_group": "C2/m", "cell": {"a": 5.659, "b": 5.644, "c": 12.778, "beta": 102.53}, "sites": [["Sc", "4i", 0.1531, 0, 0.7976], ["Pt", "4g", 0, 0.2505, 0], ["Pt", "4i", 0.4138, 0, 0.3041], ["Si", "4i", 0.3071, 0, 0.1176], ["Si", "8j", 0.1692, 0.217, 0.4083]]}}, "notes_on_the_results": {"notes": ["Another structure of this formula, one built by analogy in space group I4/mmm, lies 12 meV per atom above the crystal.", "No lower state came from starting with parallel or opposed spins. The first, coarse run had moments, which died in the relaxation."]}, "run_times": {"relaxation_and_ground_state": ["The learned potential PET-MAD, first guess at the structure, which DFT may not use (12 atoms): 11 s on 4 vCPUs (Intel Xeon).", "r²SCAN single point, 5 runs (12 atoms): from 13 s (192 k-points, light settings) to 17 s (48 k-points, spin-polarised) on 4 vCPUs (AMD EPYC), summing to 74 s.", "r²SCAN single point, 9 runs: from 9 s (12 atoms, 192 k-points, spin-polarised, light settings) to 23 s (24 atoms, 96 k-points, spin-polarised, light settings) on 16 vCPUs (AMD EPYC), summing to 2.2 min.", "r²SCAN relaxation, 2 runs (12 atoms, 192 k-points, spin-polarised, 9 steps): 33 to 34 s each on 16 vCPUs (AMD EPYC).", "r²SCAN single point with band energies (12 atoms, 300 k-points, bands at 320 k-points): 14 s on 16 vCPUs (AMD EPYC).", "r²SCAN single point with density of states (12 atoms, 120 k-points, 960-point k-mesh for the density of states): 14 s on 16 vCPUs (AMD EPYC).", "r²SCAN+SOC single point with density of states (12 atoms, 120 k-points, 960-point k-mesh for the density of states): 42 s on 16 vCPUs (AMD EPYC).", "Together these used 77 vCPU-minutes."]}}